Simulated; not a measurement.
{"what": "Modifying a surface, as before an etch: added Br, on bare Ag(100)", "coverage": "4 Br atoms in the cell, which is 3.0 per nm², or 1/4 for each (1×1) cell of the unreconstructed face", "series": "The coverage changes, through 1, 4, 8, 12, 16 and 24 in the cell.", "method": "Plane-wave PAW DFT in our DFT code, with a smooth cutoff centred on 570 eV, a Γ-centred 3×3 mesh, a dipole correction, and Gaussian smearing of 0.2 eV, extrapolated to zero. Slabs and gases were relaxed in r²SCAN+rVV10. RPBE and rev-vdW-DF2 are single points on the r²SCAN+rVV10 structures and lattice, and of those only rev-vdW-DF2 has dispersion. The cell keeps the untreated lattice, so a modified layer can be strained. Energies have no zero-point, thermal or spin–orbit terms, and none is a barrier. Each slab's energy had a search for lower electronic states, spin-polarised ones included. Each gas is the lowest of a few shapes, in each functional's own lowest spin, which needn't be the measured ground state.", "starting_surface": "Ag₈₀, over 132.9 Å². The slab was cut from the bulk crystal, with 5 atomic layers. The lowest 2 are held at the bulk's places.", "search": "Basin hopping with short anneals, on the learned potentials PET-MAD-XS and PET-MAD-S (1.6), which have no spin, tried 10,559 structures, with the added atoms on the surface, in its bonds and beneath it. The lowest structures with other added elements were also tried here, first on a learned potential. The surface's own atoms could move, but none was added or lost. A structure didn't count if a molecule had come off, if two like added atoms had bonded, if one lay among the held atoms, or if it stood over 6 Å above the starting top. DFT calculated 16 of them and relaxed 11, with PET-MAD-S choosing the optimiser's steps. DFT ranked them without spin, apart from the few that had a search for lower states. The lowest in this cell needn't be the real surface's form, nor one that it can reach.", "known_errors": "This kind's check against measurements passed for structures, and missed for energies and levels. In r²SCAN+rVV10, 25 bond lengths of adatoms on metals, Si and Ge were off by a mean 1.3% (0.03 Å), and the commonest site was right in all 30 layers, though for I on Ni(100) the lowest structure was a rebuilt one, and not the measured overlayer. It overbound H, O, Cl and I on metals by a mean 12% of the bond to the free atom (0.41 eV in 14 cases, against a mark of 8%), and by 28% in the four with a halogen. On those 14, rev-vdW-DF2 erred by 12% and RPBE by 5%. They take the lowest calculated coverage, which can be below the measured one. In r²SCAN+rVV10, eight changes of a work function, ionisation energy or electron affinity were off by a mean 38% (0.51 eV, against a mark of 25%), and 11 of 12 measured signs were right. The largest error was 87% (2.6 eV), for O on diamond, where the search found a rebuilt layer that the real surface needn't have. Against nine measured enthalpies of reactions among main-group gases, the bare electronic energies were off by a mean 2% (0.16 eV) in r²SCAN+rVV10, 8% in RPBE, 5% in rev-vdW-DF2 and 2% in HSE06. Against four of tungsten's fluorides, which also lack spin–orbit coupling, r²SCAN+rVV10 overbound by a mean 7% (0.9 eV). Removal energies haven't been checked against measurements, and aren't etch rates. They can jump by several eV between coverages, with how well the hole heals. Of about 1,600 whose remaining atoms another calculation also reached, a fifth were over 10% lower with the rest in its lowest known form. RPBE's removal energies can be far below the others'. In one test each on Si, TiN and HfO₂, relaxing the slabs in RPBE at its own volume raised them by 1, 5 and 19% (up to 0.65 eV), which closed under a fifth of that difference. A second search, twice as hard and from another seed, ended over 0.05 eV a cell above or below the first in 3 of 78 plain overlayers, and in 33 of 76 rebuilt layers. Those 33 differed by a median 3% of the mean reaction energy (0.04 eV), and four by over 10%. On the same structures and one k-point, VASP differed from our DFT code by a mean 0.7% in both 173 reaction energies (0.01 eV) and 100 removal energies (0.03 eV).", "lowest_structure_in_r²SCAN+rVV10": "The added atoms lie on the surface, and break none of its back bonds.", "reaction_energies_eV (negative is downhill)": [{"reaction": "1/2 Br₂(g) → Br(surface)", "mean_from_the_starting_surface": {"r²SCAN+rVV10": -2.11, "RPBE": -1.31, "rev-vdW-DF2": -1.75}, "methods_on_its_sign": "they agree", "mean_from_1_to_4_in_the_cell": {"r²SCAN+rVV10": -2.12, "RPBE": -1.31, "rev-vdW-DF2": -1.75}}, {"reaction": "Br(g) → Br(surface)", "mean_from_the_starting_surface": {"r²SCAN+rVV10": -3.28, "RPBE": -2.42, "rev-vdW-DF2": -2.99}, "methods_on_its_sign": "they agree"}, {"reaction": "HBr(g) → Br(surface) + 1/2 H₂(g)", "mean_from_the_starting_surface": {"r²SCAN+rVV10": -1.59, "RPBE": -0.83, "rev-vdW-DF2": -1.3}, "methods_on_its_sign": "they agree"}], "taking_off_an_atom": {"about": "The energy to take one atom of the surface into the gas, alone or with ligands from within 5 Å. PET-MAD-S ranked up to 12 unlike atoms that have enough within that reach, mostly with only their own and the nearest others, and DFT relaxed what the easiest of those left behind. That had no further search, so each value is an upper bound on its reaction's energy in this cell. A lone atom was taken from a modified site. Bonds and moves are net changes, since a like atom can drop into the hole. Only these products were tried.", "from_this_surface": [{"leaves_as": "Ag(g)", "its_unpaired_electrons_in_r²SCAN+rVV10": 1, "energy_eV": {"r²SCAN+rVV10": 3.56, "RPBE": 2.14, "rev-vdW-DF2": 3.09}, "methods_on_the_sign": "they agree", "bonds_cut": {"Ag–Ag": 8, "Ag–Br": 1}, "atoms_tried": 1, "largest_move_of_the_rest_Å": 0.16}, {"leaves_as": "AgBr(g)", "its_unpaired_electrons_in_r²SCAN+rVV10": 0, "energy_eV": {"r²SCAN+rVV10": 3.9, "RPBE": 1.99, "rev-vdW-DF2": 3.29}, "methods_on_the_sign": "they agree", "bonds_cut": {"Ag–Ag": 8, "Ag–Br": 3}, "its_ligands": "It had 1 of its 1 ligand already.", "atoms_tried": 1, "largest_move_of_the_rest_Å": 0.09}], "from_the_starting_surface": [{"leaves_as": "Ag(g)", "its_unpaired_electrons_in_r²SCAN+rVV10": 1, "energy_eV": {"r²SCAN+rVV10": 3.69, "RPBE": 2.36, "rev-vdW-DF2": 3.23}, "methods_on_the_sign": "they agree", "bonds_cut": {"Ag–Ag": 8}, "atoms_tried": 1, "largest_move_of_the_rest_Å": 0.04}]}, "the_modified_layer": {"about": "All in r²SCAN+rVV10, as means over each group. For the surface's own atoms, two numbers are the values before and after the modification. Bonds are judged by distance. A back bond joins two of the starting surface's atoms, other than H and terminal groups, and counts as broken once it's 25% longer or another atom has gone into it. ICOHP (more negative for a stronger covalent bond, and not a bond energy) and the bond order ICOBI come from our DFT code's own, still provisional projection, and compare only between bonds of the same elements. Bader's charges are left out where their basins are in doubt. Löwdin's depend on the projection, and show only trends.", "added_atoms": [{"atoms": "4 Br, bonded to 4 Ag", "height_over_those_Å": 1.93, "Bader_charge_e": -0.47, "Löwdin_charge_e": -0.49, "Br–Ag": {"length_Å": 2.828, "ICOHP_eV": -0.69, "ICOBI": 0.12}}], "lowest_and_highest_added_atom_over_the_starting_top_Å": [1.94, 1.94], "mean_distance_to_the_nearest_like_added_atom_Å": {"Br": 5.76}, "the_surface's_atoms": [{"atoms": "16 Ag, bonded to 1 Br of the added atoms", "rise_Å": 0.01, "Bader_charge_e": [-0.02, 0.1], "change_of_Löwdin_charge_e": 0.14, "back_bonds_an_atom": {"before": 8.0, "kept": 8.0}, "kept_back_bonds": {"to": "Ag", "length_Å": [2.87, 2.875], "ICOHP_eV": [-0.65, -0.63], "ICOBI": [0.105, 0.099]}}], "broken_back_bonds_in_the_cell": 0}, "levels_eV": {"work_function_before_and_after": {"r²SCAN+rVV10": [4.28, 5.02], "RPBE": [4.05, 4.8], "rev-vdW-DF2": [4.53, 5.17]}, "its_change": {"r²SCAN+rVV10": 0.75, "RPBE": 0.75, "rev-vdW-DF2": 0.64}}, "other_structures": {"others_that_r²SCAN+rVV10_relaxed_to_within_0.01_to_0.2_eV_a_cell": 6, "some_with_other_sites_or_bonds (which needn't be the next lowest)": [{"r²SCAN+rVV10_energy_above_this_one_eV_a_cell": 0.23, "added_atoms": "2 Br bonded to 3 Ag; 2 Br bonded to 4 Ag. Broken bonds of the surface's own: 0."}, {"r²SCAN+rVV10_energy_above_this_one_eV_a_cell": 0.6, "added_atoms": "4 Br bonded to 4 Ag. Broken bonds of the surface's own: 8. New ones: 8."}]}, "structure": {"about": "Relaxed in r²SCAN+rVV10, in Cartesian Å, and without its 48 deepest atoms.", "cell": [[11.53, 0.0, 0.0], [0.0, 11.53, 0.0], [0.0, 0.0, 28.0]], "added": ["Br 5.77 2.88 12.06", "Br 0.00 8.65 12.06", "Br 5.77 8.65 12.06", "Br 0.00 2.88 12.06"], "others": ["Ag 10.07 1.42 10.13", "Ag 7.23 1.42 10.13", "Ag 1.46 7.19 10.13", "Ag 4.31 7.19 10.13", "Ag 10.07 4.34 10.13", "Ag 7.23 7.19 10.13", "Ag 1.46 1.42 10.13", "Ag 4.31 10.11 10.13", "Ag 10.07 7.19 10.13", "Ag 10.07 10.11 10.13", "Ag 7.23 4.34 10.13", "Ag 4.30 4.34 10.13", "Ag 1.46 10.11 10.13", "Ag 4.30 1.42 10.13", "Ag 7.23 10.11 10.13", "Ag 1.46 4.34 10.13", "Ag 8.65 0.00 8.16", "Ag 8.65 5.77 8.16", "Ag 2.88 5.77 8.16", "Ag 2.88 11.53 8.16", "Ag 8.65 2.88 8.11", "Ag 0.00 0.00 8.11", "Ag 2.88 8.65 8.11", "Ag 5.77 5.77 8.11", "Ag 0.00 5.77 8.11", "Ag 8.65 8.65 8.11", "Ag 5.77 11.53 8.11", "Ag 2.88 2.88 8.11", "Ag 0.00 2.88 8.08", "Ag 5.77 8.65 8.08", "Ag 0.00 8.65 8.08", "Ag 5.77 2.88 8.08"]}, "run_times": ["r²SCAN+rVV10 relaxation of the starting surface in our DFT code, with other functionals' single points (80 atoms): 1,541 s on 16 vCPUs (AMD EPYC).", "r²SCAN+rVV10 relaxations of a gas in our DFT code, with other functionals' single points, 6 runs (1 to 2 atoms): 29 to 625 s each on 8 vCPUs (AMD EPYC).", "relaxations with the treatment undone, on the learned potential PET-MAD-S (1.6): 38 s on 32 vCPUs (Intel Xeon).", "r²SCAN+rVV10 relaxations of the surfaces that products leave behind, in our DFT code, with other functionals' single points, 2 runs (79 to 83 atoms): 731 to 3,055 s each on 32 vCPUs (AMD EPYC).", "basin hopping on the learned potentials PET-MAD-XS and PET-MAD-S (1.6), 2 runs (84 atoms): 733 to 1,017 s each on 16 vCPUs (AMD EPYC).", "r²SCAN+rVV10 relaxations of a coverage's candidates in our DFT code, with other functionals' single points (84 atoms): 3,899 s on 32 vCPUs (AMD EPYC).", "relaxations with a learned potential, and not DFT, 3 runs (84 atoms): 1 s each on one shared H100."]}